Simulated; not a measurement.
{"formula": "Ba2Pd2In", "space_group": "Fdd2", "property": "electric field gradients and quadrupole couplings", "method": {"name": "r²SCAN", "program": "our DFT code", "known_error": "In our tests on 74 crystals, 83 quadrupole couplings of various elements lay typically 10% from the measured ones, and within 25% four times in five, though small ones can be far off."}, "notes": ["The gradients are for atoms at rest. Vzz is the tensor's principal value of largest size. A coupling is the size of eQVzz/h, for the isotope's tabulated quadrupole moment Q (Stone, IAEA, INDC(NDS)-0833, 2021).", "Spin–orbit coupling is left out, which can move the gradients at and beside In. In our tests it moved some heavy elements' by next to nothing, and Bi's in Bi₂Se₃ by over half.", "The gradient at Pd is what is left of large parts that cancel. In our repeats of gradients over 0.3 × 10²¹ V/m² that passed our other checks, our DFT code's and VASP's sizes differed by over a quarter at 3 of 36 sites of Pd and 12 of 55 of Pt."], "caution": "Some of these results are doubtful; see the notes after them.", "values": {"sites": {"Ba": {"Vzz_1e21_V_per_m2": -10.6, "asymmetry": 0.64, "isotope": "137Ba", "quadrupole_coupling_size_MHz": 60.4, "highest_NQR_line_MHz": 32.2}, "Pd": {"Vzz_1e21_V_per_m2": -9.43, "asymmetry": 0.79, "isotope": "105Pd", "quadrupole_coupling_size_MHz": 150, "highest_NQR_line_MHz": 41.2}, "In": {"Vzz_1e21_V_per_m2": -6.31, "asymmetry": 0.06, "Vzz_axis": "towards a neighbouring Pd", "isotope": "115In", "quadrupole_coupling_size_MHz": 118, "highest_NQR_line_MHz": 19.6}}}, "structure": {"cell": {"a": 11.051, "b": 16.651, "c": 6.245}, "sites": [["Ba", "16b", 0.0799, 0.1996, 0], ["Pd", "16b", 0.0836, 0.1282, 0.5012], ["In", "8a", 0, 0, 0.2626]], "relaxed_in": "r²SCAN", "starting_structure": "a guess, made by putting other elements into a structure that a learned potential had relaxed, and scaling its cell"}, "ground_state": {"method": "r²SCAN", "program": "our DFT code", "energy_above_hull_meV_per_atom": 10, "magnetic_order": "none"}, "notes_on_the_results": {"notes": ["Among the atoms of In, Vzz lies along 2 different directions.", "By Löwdin's projections, In's p orbital along the axis of Vzz holds 0.78 electrons, and the two across it 0.74 each on average. These counts move charge from anions to cations, so they compare only between sites with like neighbours, and to about 0.03 electron. In our tests an imbalance of under 0.2 electron followed the gradient poorly.", "At Ba and Pd, a coarser mesh of k-points may change the gradient by up to a quarter, or by 0.04 × 10²¹ V/m² where it is small.", "The remaining notes are on the crystal's structure and ground state.", "The crystal lies 10 meV per atom above another structure of this formula, one built by analogy with a form of Sr₂Pd₂In, in space group C2/c."]}, "run_times": {"this_property": ["Our DFT code, r²SCAN single point with electric field gradients, 2 runs (10 atoms): 34 s (675 k-points) and 70 s (1,500 k-points) on 16 vCPUs (Intel Xeon).", "Our DFT code, r²SCAN single point (10 atoms, 324 k-points): 1.9 min on 4 vCPUs (Intel Xeon).", "Together these used 35 vCPU-minutes."]}}